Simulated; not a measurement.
{"formula": "Co2MnSi", "space_group": "P4/mmm", "property": "vacancy", "of": {"defect": "Co vacancy", "charge": 0}, "method": {"name": "r²SCAN supercell, relaxed in a fixed cell", "program": "dft", "known_error": "In 25 pure metals the vacancy's energy was 0.3 eV from the measured one on average and up to 1.1 eV off; no alloy or metallic compound was checked, and of magnetic compounds only two oxides, whose O vacancies were 0.3 and 0.9 eV too high."}, "notes": ["It is in a ferromagnetic supercell of 64 atoms that repeats every 9.7 Å.", "In the compound the chemical potential of Co is at most its element's, and wherever it is lower, the vacancy costs less by as much.", "The remaining notes are on the crystal's structure and ground state.", "r²SCAN puts the magnetic metals Cr, Fe and Co too low in energy beside many of their compounds, so one that has been made can seem unstable, most of all where that element is among its competing phases.", "r²SCAN can give a metal moments that are too large, or that the real one lacks, and can choose the wrong order."], "values": {"formation_energy_with_its_atom_put_in_its_element_eV": 1.82, "the_same_with_no_atom_moved_eV": 2.21, "element_as": "ferromagnetic fcc Co (space group Fm-3m, lower in r²SCAN than its usual form)", "change_of_net_moment_muB": -3.0}, "structure": {"cell": {"a": 3.9, "c": 2.881}, "sites": [["Co", "2e", 0, 0.5, 0.5], ["Mn", "1a", 0, 0, 0], ["Si", "1c", 0.5, 0.5, 0]], "relaxed_in": "r²SCAN", "starting_structure": "a calculated one from the Open Quantum Materials Database"}, "ground_state": {"method": "r²SCAN", "program": "dft", "energy_above_hull_meV_per_atom": 77, "magnetic_order": "ferromagnetic"}, "notes_on_the_results": {"notes": ["Relaxing moves the nearest atoms: 4 Mn by 0.12 Å inwards; 4 Si by 0.05 Å inwards; 6 Co by 0.04 Å outwards on average.", "A learned potential (PET-OMat) gave DFT its first guess, and found no other low minimum by pushing the atoms around this vacancy.", "The remaining notes are on the crystal's structure and ground state.", "The crystal lies 77 meV per atom above another structure of this formula, one from the Materials Project in space group Fm-3m."]}, "run_times": {"this_property": ["The learned potential PET-OMat, relaxations of a supercell with a vacancy (63 atoms, 1 defect position): 33 s on 16 vCPUs (AMD EPYC).", "r²SCAN relaxation in a fixed cell, 2 runs (3×3×3 k-mesh, spin-polarised, 4 steps): 86 s (63 atoms) and 2.4 min (64 atoms) on 16 vCPUs (Intel Xeon).", "r²SCAN single point, 2 runs (4 atoms, spin-polarised): 8 s (432 k-points) and 24 s (3,072 k-points) on 4 vCPUs (Intel Xeon).", "r²SCAN single point, 2 runs (63 atoms, spin-polarised): 75 s (3×3×3 k-mesh) and 4.4 min (192 k-points) on 16 vCPUs (Intel Xeon).", "Together these used 2.7 vCPU-hours.", "Its runs, timed or not, include those on the perfect crystal, but not any shared ones behind its element's energy."]}}